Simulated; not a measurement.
{"formula": "In5AlCl8", "space_group": "F-43m", "property": "refractive index and optical absorption", "method": {"name": "r²SCAN+rVV10 by independent particles, moved to HSE06's gap, without excitons, local fields, phonons or spin–orbit coupling", "program": "dft", "known_error": "In our tests on 54 crystals with direct gaps over 1.2 eV, it missed the refractive index measured below the gap by 3% on average, while Abbe numbers were about a quarter too high, and absorption near the edge was often only half the measured."}, "notes": ["The onsets share the error of HSE06's gap. In our tests on 31 oxides and halides of Zn, Cd, Ga, In, Ge, Sn or Sb, HSE06's gap was nearly always narrower than the measured one, by 0.55 eV on average.", "The remaining notes are on the crystal's structure and ground state.", "The gap of a halide in r²SCAN+rVV10 is typically 25 to 35% too narrow, by our tests."], "caution": "Some of these results are doubtful; see the notes after them.", "structure": {"cell": {"a": 12.384}, "sites": [["In", "4a", 0, 0, 0], ["In", "16e", 0.6233, 0.6233, 0.6233], ["Al", "4c", 0.25, 0.25, 0.25], ["Cl", "16e", 0.3497, 0.3497, 0.3497], ["Cl", "16e", 0.8576, 0.8576, 0.8576]], "relaxed_in": "r²SCAN+rVV10", "starting_structure": "a calculated one from the Alexandria database"}, "values": {"refractive_index_at_long_wavelengths": 1.94, "electronic_permittivity": 3.75, "refractive_index_at_589_nm": 2.02, "abbe_number": 14, "onset_of_direct_absorption_at_1_per_μm_eV": 4.0, "onset_above_band_gap_eV": 0.18, "onset_of_direct_absorption_at_10_per_μm_eV": 4.1, "direct_absorption_at_589_nm_per_μm": 0, "efficiency_of_an_ideal_solar_cell_0.5_μm_thick_by_direct_absorption_percent": 0.0}, "ground_state": {"method": "r²SCAN+rVV10", "program": "dft", "energy_above_hull_meV_per_atom": 65, "magnetic_order": "none"}, "notes_on_the_results": {"notes": ["Every transition is moved up by 0.53 eV, which makes the least direct gap 4.00 eV, as in HSE06. The band gap in HSE06 is 3.82 eV, and without phonons nothing is absorbed between the two.", "The transition across r²SCAN+rVV10's least direct gap, at L, is weak: its Kane energy 2|p|²/m is 0.22 eV, as a mean over polarisations. That is summed over the 2 transitions within about 0.03 eV of the lowest. The first transition at that point whose mean Kane energy is 1 eV or more lies 0.49 eV higher.", "Up to 11 eV, the mean ε₂, smoothed by 0.1 eV, has peaks of 7.7 at 4.6 eV, 5.9 at 5.1 eV, 4.8 at 6.7 eV and 3.2 at 8.7 eV.", "Spin–orbit coupling, which is left out, narrows the band gap by 0.06 eV, and may move the onsets by as much."]}, "run_times": {"this_property": ["HSE06 single point with band energies (14 atoms, 16 k-points, bands at 2 k-points): 49 s on 16 vCPUs (Intel Xeon).", "r²SCAN+rVV10 single point with independent-particle optics (14 atoms, 4×4×4 k-mesh, 144 bands, k·p interpolation between the k-points): 92 s on 4 vCPUs (Intel Xeon).", "r²SCAN+rVV10 single point with independent-particle optics (14 atoms, 4×4×4 k-mesh, 1 k-point for the optics, 34 empty bands): 55 s on 4 vCPUs (Intel Xeon).", "Together these used 23 vCPU-minutes."]}}